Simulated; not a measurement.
{"formula": "MnInPuCl6", "space_group": "P-31c", "property": "relaxed structure and formation energy", "method": {"name": "r²SCAN+U+rVV10 (U = 1.7 eV on Mn)", "program": "dft", "known_error": "On oxides and halides with a U in our tests, it missed measured formation enthalpies by 0.03 eV per atom and volumes by 2% on average."}, "notes": ["A learned potential took the relaxation's first steps, and DFT finished it. No distortion of lower symmetry was looked for, except any that an order of spins or orbitals brings, so the crystal may be unstable against one.", "The values with spin–orbit coupling rest on a further run, with no atom moved and the spins started along c. All the others leave it out. With Pa to Cm we haven't tested the coupling's effect on the formation energy against measurement, and it can differ much between functionals and between programs.", "The hull is built from a list of measured and predicted phases of these elements, in the same method. Most of those were relaxed by a learned potential and then loosely by DFT, which in a few left the potential's cell as it was.", "The energies of the metals with a U, and of O₂, F₂ and Cl₂, each have a shift that is fitted to measured formation enthalpies.", "The density takes Pu's mass number as 244.", "Our list of phases has no other structure of this formula, so none was compared.", "A partly filled 5f shell has several states in r²SCAN, and a calculation can end in one that is up to 0.1 eV per atom above the lowest, with another gap and another ranking of the magnetic orders.", "The moments on plutonium are the spins alone, without the orbital moment, which opposes the spin and is usually as large or larger. The real moments on plutonium, and their order, may be quite different, or they may vanish. With five 5f electrons plutonium's real moment is about 1 μB at most, and with six it is zero, so a larger spin here doesn't mean a larger real moment.", "Plutonium has no stable isotope, so this crystal is radioactive.", "Its gap is called direct or indirect in the zone of the magnetic cell, which is twice as large as the crystal's primitive cell and folds its bands. r²SCAN puts the filled 5f levels of plutonium too high and the empty ones too low, so the real gap may be much wider than r²SCAN's, as it was by 1.5 to 2 eV in our tests of three dioxides.", "With spin–orbit coupling a gap in r²SCAN+U+rVV10 is usually too narrow, so it needn't be nearer the real one than the gap without.", "r²SCAN+U+rVV10 can choose the wrong magnetic order, or give one to a crystal that really has none."], "caution": "Some of these results are doubtful; see the notes after them.", "structure": {"cell": {"a": 6.888, "c": 13.101}, "sites": [["Mn", "2c", "1/3", "2/3", 0.25], ["In", "2b", 0, 0, 0], ["Pu", "2d", "2/3", "1/3", 0.25], ["Cl", "12i", 0.0199, 0.3812, 0.1367]], "relaxed_in": "r²SCAN+U+rVV10 (U = 1.7 eV on Mn)", "before_relaxation": {"source": "a calculated one from the Alexandria database", "space_group": "P-31c", "cell": {"a": 6.926, "c": 13.741}, "sites": [["Mn", "2c", "1/3", "2/3", 0.25], ["In", "2b", 0, 0, 0], ["Pu", "2d", "2/3", "1/3", 0.25], ["Cl", "12i", 0.0204, 0.3784, 0.1433]]}}, "values": {"formation_energy_eV_per_atom": -1.78, "energy_above_hull_meV_per_atom": 63, "band_gap_eV": 1.11, "gap_is_direct": true, "least_direct_gap_eV": 1.11, "density_g_per_cm3": 3.86, "volume_Å3_per_atom": 29.91, "magnetic_order": "antiferromagnetic", "kind_of_order_is_decided_in_this_method": true, "net_moment_μB_per_formula_unit": 0.0, "formation_energy_with_spin_orbit_eV_per_atom": -1.766, "band_gap_with_spin_orbit_eV": 0.96, "dimensions_of_bonding": 3, "is_polar": false, "nearest_neighbours_Å": {"Mn–Cl": 2.55, "Pu–Cl": 2.73, "In–Cl": 3.12}, "neighbours": {"Mn": "6 Cl at 2.55 Å [MnCl₆ octahedron, angles 86 to 96°]", "In": "6 Cl at 3.12 Å [InCl₆ octahedron]", "Pu": "6 Cl at 2.73 Å [PuCl₆ octahedron, angles 79 to 96°]", "Cl": "1 Mn at 2.55 Å, 1 Pu at 2.73 Å and 1 In at 3.12 Å"}, "shortest_distances_of_other_pairs_Å": {"Mn–Pu": 3.98}, "lowest_mixture_of_other_formulas": [{"formula": "MnInCl3", "space_group": "Pnma", "share_of_atoms": 0.556, "formation_energy_eV_per_atom": -1.373, "structure_is_by_analogy": true}, {"formula": "PuCl3", "space_group": "P6_3/m", "share_of_atoms": 0.444, "formation_energy_eV_per_atom": -2.43, "structure_is_from": "the Materials Project"}], "energy_above_that_mixture_meV_per_atom": 63}, "notes_on_the_results": {"notes": ["Through its 6 Cl, Mn shares edges with 3 Pu, and corners with 6 In. Through its 6 Cl, In shares corners with 6 Mn and 6 Pu. Through its 6 Cl, Pu shares edges with 3 Mn, and corners with 6 In.", "The formation energy is relative to Mn's fitted energy, fcc In, distorted δ-Pu (not its usual form, antiferromagnetic in r²SCAN+rVV10, unlike the real metal) and Cl₂'s fitted energy.", "In its magnetic order, a distortion strains the crystal by up to 0.3% and shifts atoms by up to 0.03 Å, which is averaged out in the structure that is given.", "Occupations of the d shells' natural orbitals, out of 1 for each spin, with U = 1.7 eV on Mn: Mn, majority 1.00 × 3, 0.99 × 2 and minority 0.09 × 2, 0.03, 0.02 × 2.", "Its band edges weren't searched for again with spin–orbit coupling, so its gap with that may be too wide."]}, "run_times": {"relaxation_and_ground_state": ["The learned potential PET-OMat, first guess at the structure, which DFT may not use (18 atoms): 12 s on 4 vCPUs (Intel Xeon).", "r²SCAN+U+rVV10 single point, 6 runs (18 atoms, 32 k-points, spin-polarised): from 1.9 min to 4.5 min (both of those: light settings) on 4 vCPUs (Intel Xeon), summing to 17 min.", "r²SCAN+U+rVV10 single point, 13 runs (spin-polarised): from 33 s to 11 min (both of those: 36 atoms, 16 k-points, light settings) on 16 vCPUs, summing to 36 min.", "r²SCAN+U+rVV10 relaxation, 7 runs (spin-polarised): from 2.0 min (18 atoms, 75 k-points, 2 steps) to 44 min (36 atoms, 54 k-points, 6 steps) on 16 vCPUs, summing to 1.9 h.", "r²SCAN+U+rVV10 single point with band energies, 3 runs (36 atoms, spin-polarised): from 2.5 min (54 k-points, bands at 21 k-points) to 6.0 min (54 k-points, bands at 58 k-points) on 16 vCPUs, summing to 11 min.", "r²SCAN+U+rVV10+SOC single point with band energies (36 atoms, 6 k-points, bands at 12 k-points): 14 min on 32 vCPUs (Intel Xeon).", "Together these used 51 vCPU-hours."]}}